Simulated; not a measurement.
{"material": "amorphous SiO₂/largely crystalline HfO₂ with an oxide layer of 75% Ga and 25% Pr", "family": "dipole layers between amorphous silica and largely crystalline hafnia", "design": {"dopant": "Ga", "codopant": "Pr", "share": 25}, "added_cations_1e14_per_cm2": {"Ga": 5.44, "Pr": 1.81}, "method": "Learned potentials made this structure. NEP89 quenched the two films, and PET-MAD relaxed them, and then, with every mass set to 25 u, melted the middle of the stack at 5000 K, held it at 3200 K for 4.5 ps, cooled it to 1400 K in 9 ps and then to 100 K, and relaxed it. r²SCAN in our DFT code at 500 eV (PAW, Γ point, dipole correction) then relaxed it for up to 12 steps, towards 0.12 eV/Å. Atoms tagged 0 stayed where the potentials put them, and those tagged 2 moved as one body. The undoped stacks' and crystalline oxides' values were calculated beforehand in our DFT code, with the same PAW files. A threshold shift is the vacuum step of a blank, which is the same stack with a layer of HfO₂, less this stack's. The learned potential is poor for open 4f shells, so it melted La in place of Pr, and only the DFT relaxation tells the two apart. There Pr is trivalent, with its 4f electrons held in the core, so their levels are left out of the gap.", "check_against_measurements": "This method missed its check: for six elements, differences between mean shifts were 0.32 V off, where 0.25 was allowed and predicting no change gives 0.44. That supports a large change's direction, and not its size. The other quantities are unchecked. No measured shift was compared for Ga. No measured shift was compared for Pr.", "limits": "There is no silicon channel, gate metal or fixed charge, and the layer was put at the interface by hand. The potentials have no explicit long-range electrostatics. PET-MAD's energies favour large dipoles more than r²SCAN's do, so it probably exaggerates differences between layers. The slab's free faces can set its gap. The melt's height is fixed by an assumed volume for each oxide, which the added thickness mostly repeats.", "note": "This is one small glass. Its step scatters from glass to glass by 0.6 to 1.2 V, depending on the layer, so only the mean of many is a prediction. A state's shares are as our DFT code divides it among the atoms, and another division would give other shares.", "caution": "Some of these results are doubtful; see the notes after them.", "zero_of_the_shifts": "The blank only adds HfO₂ to HfO₂, which should shift nothing, yet its vacuum step lies 0.26 ± 0.05 V from that of the stack with no layer, for an unknown cause. So the zero of these shifts is unsure by about that much, and those from the blank were mostly more negative than the measured ones. This layer's mean shift is negative from the blank and positive from the stack with no layer, so the calculation doesn't show which way it moves a threshold.", "threshold_shift_of_all_cells_V": {"mean": -0.034, "standard_error": 0.068, "cells": 127, "mean_from_the_stack_with_no_layer": 0.227}, "r2SCAN": {"vacuum_step_hafnia_less_silica_eV": -1.147, "slab_gap_eV": 3.441, "highest_filled_state_shares": {"O": 0.96, "Si": 0.0, "Hf": 0.04, "Pr": 0.0, "Ga": 0.0}, "lowest_empty_state_shares": {"O": 0.49, "Si": 0.01, "Hf": 0.34, "Pr": 0.01, "Ga": 0.15}, "threshold_shift_V": -0.548, "largest_force_left_eV_per_angstrom": 0.1, "dopants": {"Ga": {"effective_coordination_number": 3.95, "oxygen_bond_angstrom": 1.86, "share_of_its_oxygens_on_Si": 0.16, "share_of_its_oxygens_on_Hf": 0.84}, "Pr": {"effective_coordination_number": 6.51, "oxygen_bond_angstrom": 2.508, "share_of_its_oxygens_on_Si": 0.36, "share_of_its_oxygens_on_Hf": 0.79}}, "Si_O_Si_bridges": 43, "oxygens_on_one_Si": 10, "O_O_bonds": 0}, "structure_from_the_learned_potentials": {"cell_angstrom": [10.5, 10.5, 29.0], "elements": "O O O O O Si Si O O O O O O O Si O O Si O O O Si Si Si Si O O Si O O O Si O Si O O O O O O O Si O O O Si O Si O O Si Si O O Si O Si O O Si Si O O O Si O Si O O Si O Si O O O O Hf Hf O Hf Hf O O O O O O O O Hf O O Hf Hf O Hf O Hf Hf O O O Hf O Hf Hf O Hf O Hf O O O O Hf O Hf Hf O Hf O Hf O Hf O O O O O O O O O O O O O O O Hf Hf Hf O O O O Pr Ga O Ga O O Ga Pr O O Ga O O Ga O Ga O O", "tags": "00010000110000011110000101110100111110010010011010111110110100111001111021121221221111122221212221111121122211212212122211121112221211222121211211111111111111111111", "positions_angstrom": [[8.595, 2.858, 5.27], [7.49, 2.323, 7.581], [4.572, 2.184, 7.865], [5.754, 8.072, 12.371], [8.938, 7.068, 8.522], [7.246, 3.088, 6.172], [4.482, 1.883, 6.276], [7.182, 4.684, 6.454], [7.796, 3.212, 11.718], [3.118, 0.713, 9.603], [0.291, 10.341, 7.935], [3.583, 8.041, 5.818], [9.866, 8.601, 6.229], [5.073, 6.066, 6.383], [10.054, 2.414, 5.873], [9.948, 5.351, 15.654], [1.326, 6.426, 14.239], [4.157, 1.928, 9.465], [3.396, 3.01, 10.399], [5.875, 2.416, 5.592], [7.478, 7.368, 6.42], [3.532, 6.531, 6.423], [8.811, 2.454, 8.503], [4.361, 8.89, 12.039], [6.568, 6.095, 6.957], [8.83, 3.764, 9.418], [1.779, 9.038, 10.299], [7.568, 2.678, 13.228], [2.935, 6.519, 7.943], [3.577, 5.372, 9.897], [10.207, 0.818, 5.535], [3.209, 9.513, 6.406], [4.719, 4.555, 12.208], [0.498, 8.752, 11.221], [0.38, 9.617, 12.581], [2.094, 4.9, 11.931], [9.013, 1.152, 9.435], [2.65, 5.409, 5.609], [6.499, 6.269, 8.578], [5.49, 1.565, 10.371], [4.184, 0.282, 6.031], [2.167, 3.931, 6.15], [0.958, 5.527, 9.648], [8.343, 9.506, 8.047], [10.048, 2.59, 7.483], [7.689, 6.775, 9.554], [6.132, 1.793, 13.119], [9.527, 10.202, 8.945], [7.874, 5.711, 10.764], [0.786, 3.398, 5.446], [3.504, 4.433, 11.209], [1.046, 5.305, 15.331], [9.799, 9.307, 10.257], [4.304, 8.975, 10.416], [0.783, 5.606, 11.272], [2.064, 4.099, 7.784], [3.069, 9.612, 9.562], [1.247, 3.693, 14.996], [1.741, 9.798, 5.811], [8.658, 4.305, 10.912], [8.673, 8.107, 7.253], [3.147, 9.31, 8.008], [0.426, 7.162, 11.566], [4.556, 10.491, 12.485], [7.172, 8.741, 11.819], [3.262, 2.797, 5.745], [2.335, 5.307, 8.855], [7.346, 8.12, 10.354], [7.017, 10.358, 11.597], [5.766, 0.858, 11.787], [8.276, 8.619, 12.963], [0.245, 10.005, 6.345], [4.045, 2.711, 23.663], [5.33, 2.804, 20.084], [5.063, 5.33, 17.709], [1.604, 2.71, 23.723], [1.163, 1.05, 18.942], [2.753, 4.46, 23.298], [9.253, 7.959, 21.709], [9.379, 10.224, 13.711], [0.165, 6.209, 22.199], [9.294, 9.715, 23.659], [5.292, 6.287, 20.059], [2.498, 4.534, 19.177], [6.774, 8.988, 17.383], [7.822, 6.799, 18.817], [4.186, 6.881, 15.089], [9.293, 2.714, 23.662], [6.852, 2.712, 23.716], [2.752, 0.959, 23.297], [6.533, 0.962, 21.898], [7.027, 1.137, 18.706], [7.999, 4.461, 23.29], [4.411, 4.508, 19.517], [1.604, 9.708, 23.722], [0.166, 2.711, 22.193], [9.256, 0.968, 21.705], [4.872, 1.097, 19.028], [8.572, 0.488, 19.812], [10.374, 9.866, 19.984], [10.037, 4.641, 11.679], [0.094, 0.395, 15.182], [2.752, 7.958, 23.299], [4.503, 0.155, 17.081], [2.871, 3.019, 16.14], [5.414, 6.212, 22.189], [6.529, 4.462, 21.899], [8.0, 7.961, 23.291], [4.12, 7.862, 17.858], [0.571, 4.442, 19.471], [4.005, 0.962, 21.711], [7.552, 4.085, 17.0], [6.853, 6.212, 23.715], [4.046, 9.714, 23.669], [9.4, 7.881, 19.519], [4.004, 7.966, 21.712], [5.97, 8.025, 19.097], [8.002, 0.962, 23.289], [1.281, 0.961, 21.907], [0.168, 9.709, 22.192], [0.072, 6.3, 20.061], [0.153, 9.429, 16.539], [2.955, 1.212, 19.398], [5.415, 2.711, 22.19], [8.748, 1.63, 13.627], [5.731, 9.375, 14.771], [3.358, 1.513, 15.06], [1.279, 4.462, 21.912], [1.606, 6.209, 23.73], [4.048, 6.212, 23.666], [9.895, 4.466, 17.968], [6.853, 9.712, 23.717], [6.854, 1.364, 15.924], [5.247, 9.717, 19.884], [9.25, 4.467, 21.707], [4.002, 4.466, 21.709], [9.294, 6.211, 23.67], [0.086, 2.51, 20.013], [1.281, 7.956, 21.91], [5.176, 0.692, 15.083], [5.414, 9.712, 22.193], [8.542, 5.832, 17.086], [9.4, 0.426, 17.783], [6.53, 7.963, 21.9], [9.902, 7.797, 17.532], [8.656, 9.391, 15.517], [9.659, 2.786, 15.981], [3.822, 6.32, 16.786], [1.295, 2.271, 17.348], [5.787, 3.816, 16.762], [4.627, 4.003, 15.342], [2.208, 5.37, 16.546], [7.034, 8.415, 15.602], [5.796, 5.57, 13.852], [1.594, 9.86, 17.898], [7.266, 6.632, 15.681], [3.233, 9.321, 17.137], [2.054, 8.743, 15.754], [3.109, 8.251, 12.748], [2.654, 7.638, 14.37], [4.461, 2.806, 17.689], [7.546, 0.174, 17.145], [7.476, 3.868, 14.258], [7.82, 9.213, 19.807]]}, "structure_after_r2SCAN": {"cell_angstrom": [10.5, 10.5, 29.0], "elements": "O O O O O Si Si O O O O O O O Si O O Si O O O Si Si Si Si O O Si O O O Si O Si O O O O O O O Si O O O Si O Si O O Si Si O O Si O Si O O Si Si O O O Si O Si O O Si O Si O O O O Hf Hf O Hf Hf O O O O O O O O Hf O O Hf Hf O Hf O Hf Hf O O O Hf O Hf Hf O Hf O Hf O O O O Hf O Hf Hf O Hf O Hf O Hf O O O O O O O O O O O O O O O Hf Hf Hf O O O O Pr Ga O Ga O O Ga Pr O O Ga O O Ga O Ga O O", "tags": "00010000110000011110000101110100111110010010011010111110110100111001111021121221221111122221212221111121122211212212122211121112221211222121211211111111111111111111", "positions_angstrom": [[8.595, 2.858, 5.27], [7.49, 2.323, 7.581], [4.572, 2.184, 7.865], [5.808, 8.073, 12.371], [8.938, 7.068, 8.522], [7.246, 3.088, 6.172], [4.482, 1.883, 6.276], [7.182, 4.684, 6.454], [7.845, 3.186, 11.695], [3.151, 0.697, 9.625], [0.291, 10.341, 7.935], [3.583, 8.041, 5.818], [9.866, 8.601, 6.229], [5.073, 6.066, 6.383], [10.054, 2.414, 5.873], [10.063, 5.318, 15.645], [1.438, 6.368, 14.203], [4.177, 1.922, 9.47], [3.414, 2.998, 10.404], [5.875, 2.416, 5.592], [7.478, 7.368, 6.42], [3.532, 6.531, 6.423], [8.811, 2.454, 8.503], [4.416, 8.882, 12.023], [6.568, 6.095, 6.957], [8.848, 3.775, 9.4], [1.811, 9.003, 10.283], [7.641, 2.653, 13.208], [2.935, 6.519, 7.943], [3.583, 5.356, 9.886], [10.207, 0.818, 5.535], [3.209, 9.513, 6.406], [4.748, 4.547, 12.191], [0.529, 8.742, 11.208], [0.452, 9.613, 12.568], [2.114, 4.887, 11.917], [9.01, 1.151, 9.434], [2.65, 5.409, 5.609], [6.499, 6.269, 8.578], [5.52, 1.573, 10.371], [4.184, 0.282, 6.031], [2.167, 3.931, 6.15], [0.965, 5.539, 9.651], [8.343, 9.506, 8.047], [10.048, 2.59, 7.483], [7.693, 6.769, 9.552], [6.204, 1.772, 13.116], [9.527, 10.202, 8.945], [7.888, 5.702, 10.757], [0.786, 3.398, 5.446], [3.528, 4.424, 11.203], [1.155, 5.255, 15.301], [9.825, 9.311, 10.256], [4.341, 8.954, 10.4], [0.804, 5.605, 11.276], [2.064, 4.099, 7.784], [3.098, 9.596, 9.563], [1.335, 3.641, 14.98], [1.741, 9.798, 5.811], [8.685, 4.304, 10.899], [8.673, 8.107, 7.253], [3.147, 9.31, 8.008], [0.436, 7.158, 11.572], [4.602, 10.481, 12.464], [7.221, 8.746, 11.815], [3.262, 2.797, 5.745], [2.335, 5.307, 8.855], [7.375, 8.117, 10.352], [7.055, 10.356, 11.567], [5.808, 0.855, 11.778], [8.335, 8.632, 12.95], [0.245, 10.005, 6.345], [4.18, 2.671, 23.652], [5.433, 2.772, 20.075], [5.181, 5.294, 17.687], [1.738, 2.67, 23.712], [1.273, 1.022, 18.932], [2.888, 4.42, 23.287], [9.388, 7.919, 21.698], [9.468, 10.219, 13.704], [0.299, 6.169, 22.188], [9.429, 9.675, 23.648], [5.417, 6.244, 20.047], [2.6, 4.517, 19.16], [6.894, 8.948, 17.368], [7.935, 6.763, 18.801], [4.293, 6.838, 15.072], [9.428, 2.674, 23.651], [6.987, 2.672, 23.705], [2.887, 0.92, 23.286], [6.668, 0.922, 21.887], [7.124, 1.098, 18.729], [8.134, 4.421, 23.279], [4.515, 4.476, 19.505], [1.738, 9.668, 23.711], [0.301, 2.671, 22.182], [9.39, 0.928, 21.694], [4.974, 1.05, 19.049], [8.689, 0.458, 19.81], [10.49, 9.831, 19.963], [10.055, 4.639, 11.676], [0.175, 0.387, 15.183], [2.887, 7.918, 23.288], [4.613, 0.112, 17.102], [2.968, 2.989, 16.139], [5.549, 6.172, 22.178], [6.663, 4.422, 21.888], [8.134, 7.921, 23.28], [4.231, 7.825, 17.844], [0.669, 4.412, 19.458], [4.14, 0.922, 21.7], [7.678, 4.046, 16.963], [6.987, 6.172, 23.704], [4.18, 9.674, 23.658], [9.515, 7.843, 19.507], [4.139, 7.926, 21.701], [6.087, 7.983, 19.082], [8.137, 0.922, 23.278], [1.416, 0.921, 21.896], [0.303, 9.669, 22.181], [0.188, 6.267, 20.056], [0.258, 9.389, 16.511], [3.055, 1.189, 19.4], [5.55, 2.671, 22.179], [8.825, 1.62, 13.615], [5.843, 9.381, 14.777], [3.45, 1.473, 15.083], [1.414, 4.422, 21.901], [1.74, 6.169, 23.719], [4.183, 6.172, 23.655], [9.996, 4.439, 17.959], [6.988, 9.672, 23.706], [6.976, 1.338, 15.936], [5.366, 9.668, 19.883], [9.385, 4.428, 21.696], [4.136, 4.426, 21.698], [9.429, 6.171, 23.66], [0.206, 2.479, 20.007], [1.416, 7.916, 21.899], [5.282, 0.684, 15.11], [5.549, 9.673, 22.182], [8.642, 5.808, 17.059], [9.494, 0.404, 17.761], [6.665, 7.923, 21.889], [10.021, 7.756, 17.527], [8.794, 9.308, 15.484], [9.762, 2.765, 15.976], [3.932, 6.286, 16.778], [1.391, 2.256, 17.35], [5.907, 3.764, 16.766], [4.762, 3.938, 15.33], [2.332, 5.318, 16.501], [7.146, 8.387, 15.575], [5.858, 5.499, 13.869], [1.7, 9.851, 17.864], [7.363, 6.6, 15.652], [3.333, 9.28, 17.122], [2.156, 8.687, 15.737], [3.166, 8.243, 12.735], [2.759, 7.587, 14.346], [4.564, 2.764, 17.683], [7.643, 0.148, 17.164], [7.551, 3.851, 14.229], [7.942, 9.181, 19.8]]}, "notes_on_the_results": {"known_limit": "Where our DFT code holds a lanthanide's 4f shell in the core, it uses pslibrary's PAW files with an added f projector. That projector was set by agreement with VASP, so a repeat in VASP isn't wholly independent. "}, "run_times": ["melt and quench of 2 cells with the learned potential PET-MAD, 64 runs (164 atoms): 2,189 to 5,315 s each on 4 vCPUs (AMD EPYC, Intel Xeon).", "r²SCAN relaxation in our DFT code, 127 runs (164 atoms): 112 to 1,288 s each on 16 vCPUs (AMD EPYC, Intel Xeon).", "HSE06 single point in our DFT code, 4 runs (164 atoms): 423 to 804 s each on 16 vCPUs (AMD EPYC, Intel Xeon).", "r²SCAN relaxation in our DFT code (164 atoms): 599 s on 16 vCPUs (AMD EPYC)."]}